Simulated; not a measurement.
{"formula": "La2PtZn3", "space_group": "Pmm2", "property": "plasma frequency and Fermi velocity", "method": {"name": "r²SCAN", "program": "The DFT code and BoltzTraP2 26.3.1", "known_error": "In our tests on 28 metals, its plasma frequencies missed the measured ones by 13% in the median and were mostly too high, most of all in the magnets Fe and FeSn, at 1.7 and 2.6 times the measured."}, "notes": ["BoltzTraP2 interpolated the bands from 1716 irreducible k-points. The sums over the Fermi surface are at 300 K, without spin–orbit coupling. The plasma frequency is Drude's, unscreened. All electrons are taken to have one mean free path λ, which isn't calculated. Correlations that make electrons heavier are left out."], "structure": {"cell": {"a": 3.895, "b": 4.501, "c": 7.768}, "sites": [["La", "1a", 0, 0, 0], ["La", "1b", 0, 0.5, 0.4649], ["Pt", "1c", 0.5, 0, 0.3149], ["Zn", "1c", 0.5, 0, 0.6543], ["Zn", "1d", 0.5, 0.5, 0.1399], ["Zn", "1d", 0.5, 0.5, 0.8095]], "relaxed_in": "r²SCAN", "starting_structure": "a calculated one from the Alexandria database"}, "values": {"plasma_frequency_eV": 3.52, "rms_fermi_velocity_1e5_m_per_s": 4.14, "resistivity_times_mean_free_path_1e-16_ohm_m2": 18.1, "lowest_plasma_frequency_eV": 2.88, "highest_plasma_frequency_eV": 3.9, "resistivity_times_mean_free_path_along_best_axis_1e-16_ohm_m2": 14.3, "resistivity_times_mean_free_path_along_worst_axis_1e-16_ohm_m2": 26.8}, "ground_state": {"method": "r²SCAN", "program": "dft", "energy_above_hull_meV_per_atom": 17, "magnetic_order": "none"}, "notes_on_the_results": {"notes": ["The plasma frequency is 3.90 eV along a, 3.70 along c and 2.88 along b, with a root mean square of 3.52. On their own k-mesh, these sums have 0.63 states per eV and atom at the Fermi level.", "The resistivity times λ is 14.3 × 10⁻¹⁶ Ω m² along a, 17.1 along c and 26.8 along b, with a harmonic mean of 18.1."]}, "run_times": {"this_property": ["r²SCAN single point with band energies (6 atoms, 320 k-points, bands at 105 k-points): 19 s on 4 vCPUs (AMD EPYC).", "r²SCAN single point with band energies, 6 runs (6 atoms, 320 k-points): from 10 s (bands at 258 k-points) to 29 s (bands at 1,716 k-points) on 16 vCPUs (AMD EPYC), summing to 97 s.", "BoltzTraP2, band interpolation and Boltzmann transport, 4 runs (6 atoms, 7 bands): from 5 s (105 irreducible k-points) to 17 s (1,716 irreducible k-points) on 4 vCPUs (AMD EPYC), summing to 33 s.", "Together these used 29 vCPU-minutes."]}}